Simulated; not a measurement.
{"formula": "Bi2(AsO5)(OH)", "space_group": "Cm", "property": "Bader charges", "method": {"name": "r²SCAN, with Bader's analysis of the density", "program": "our DFT code", "known_error": "In our tests on over 100 crystals, our DFT code's and VASP's mean charges of an element differed by 0.01 e in the median, and by about 0.3 e at most, in perchlorates, where our DFT code's match a calculation with all the electrons."}, "notes": ["Sites are numbered by element in the order of the structure's list, and are given only where an element's atoms differ by 0.05 e or more.", "A Bader charge is not an oxidation state: in a salt it's usually smaller, and in an alloy it also counts how the atoms share the space.", "Our own script averages the atoms' charges, and gives any maximum of the density on a bond between two like atoms of a non-metal or metalloid to those atoms.", "The values leave out spin–orbit coupling.", "The remaining notes are on the crystal's structure and ground state.", "With spin–orbit coupling a gap in r²SCAN is usually too narrow, so it needn't be nearer the real one than the gap without."], "structure": {"cell": {"a": 7.686, "b": 7.456, "c": 5.688, "beta": 128.76}, "sites": [["Bi", "4b", 0, 0.2432, 0], ["H", "2a", 0.0125, 0, 0.5973], ["As", "2a", 0.4246, 0, 0.4011], ["O", "2a", 0.0944, 0, 0.813], ["O", "2a", 0.1499, 0, 0.3137], ["O", "2a", 0.6066, 0, 0.787], ["O", "2a", 0.5994, 0, 0.2958], ["O", "4b", 0.3675, 0.2335, 0.2944]], "relaxed_in": "r²SCAN", "starting_structure": "a calculated one from the Alexandria database"}, "values": {"mean_charges_e": {"Bi": 1.99, "H": 0.61, "As": 2.79, "O": -1.23}, "charges_of_unlike_sites_e": {"O1": -1.29, "O2": -1.2, "O3": -1.26, "O4": -1.22, "O5": -1.2}, "mean_basin_volumes_Å3": {"Bi": 18.9, "H": 2.1, "As": 6.6, "O": 13.5}}, "ground_state": {"method": "r²SCAN", "program": "our DFT code", "energy_above_hull_meV_per_atom": 57, "magnetic_order": "none"}, "notes_on_the_results": {"notes": ["The remaining notes are on the crystal's structure and ground state.", "Without spin–orbit coupling, a wide gap in r²SCAN of an oxide of Bi is typically within about 10% of the measured edge of absorption."]}, "run_times": {"this_property": ["Our DFT code, r²SCAN single point with Bader charges (10 atoms, 294 k-points): 38 s on 4 vCPUs (Intel Xeon)."]}}